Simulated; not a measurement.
{"formula": "BaBiAsO6", "space_group": "P312", "property": "effective masses", "method": {"name": "r²SCAN without spin–orbit coupling or phonons, as the bare bands' conductivity masses, averaged over each edge's carriers at 300 K", "program": "The DFT code and BoltzTraP2 26.3.1", "known_error": "We have no test on bands as narrow as its holes', whose masses depend strongly on the functional, and whose real carriers often hop as small polarons, while in our tests the electrons' masses of 12 semiconductors were 8% off HSE06's."}, "notes": ["A carrier's mass is the harmonic mean over directions.", "The distance to the next band is the least at one k-point, among the states within 0.1 eV of the edge.", "Spin–orbit coupling on its heavy atoms can change the masses markedly.", "Coordinates of k are in the reciprocal axes of the conventional cell.", "The remaining notes are on the crystal's structure and ground state.", "The gap in r²SCAN is typically 20 to 30% too narrow, by our tests."], "caution": "Some of these results are doubtful; see the notes after them.", "structure": {"cell": {"a": 5.277, "c": 5.786}, "sites": [["Ba", "1a", 0, 0, 0], ["Bi", "1d", "1/3", "2/3", 0.5], ["As", "1f", "2/3", "1/3", 0.5], ["O", "6l", 0.4003, 0.0355, 0.6898]], "relaxed_in": "r²SCAN", "starting_structure": "a calculated one from the Alexandria database"}, "values": {"electron_mass_mₑ": 0.55, "electron_masses_by_direction_mₑ": {"in the ab plane": 0.45, "along c": 0.93}, "electron_density_of_states_mass_mₑ": 0.55, "effective_density_of_conduction_states_at_300_K_per_cm3": 1e+19, "conduction_bottom_at": "Γ", "distance_to_the_next_conduction_band_eV": 2.89, "hole_mass_mₑ": 6.0, "hole_masses_by_direction_mₑ": {"in the ab plane": 6.2, "along c": 5.7}, "hole_density_of_states_mass_mₑ": 16, "effective_density_of_valence_states_at_300_K_per_cm3": 1.6e+21, "valence_top_at": "near k = (0.66, −0.32, 0.27)", "distance_to_the_next_valence_band_eV": 0.0}, "ground_state": {"method": "r²SCAN", "program": "dft", "energy_above_hull_meV_per_atom": 106, "magnetic_order": "none"}, "notes_on_the_results": {"notes": ["HSE06 puts the valence top near k = (0.16, 0.15, 0.12), so the holes' masses may differ from these."]}, "run_times": {"this_property": ["r²SCAN single point with band energies, 3 runs (9 atoms, 81 k-points): from 8 s (bands at 1 k-point) to 10 s (bands at 75 k-points) on 4 vCPUs (AMD EPYC), summing to 27 s.", "r²SCAN single point with band energies, 3 runs (9 atoms, 81 k-points): from 10 s to 16 s (both of those: bands at 320 k-points) on 16 vCPUs (AMD EPYC), summing to 42 s.", "BoltzTraP2, band interpolation and Boltzmann transport (9 atoms, 4 bands, 377 irreducible k-points): 7 s on 4 vCPUs (AMD EPYC).", "Together these used 13 vCPU-minutes."]}}